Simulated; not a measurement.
{"formula": "C14H22Cd2N6O12", "space_group": "P-1", "property": "band gap under pressure", "method": {"name": "r²SCAN+rVV10, from cells of slightly less and more volume with the shape and atoms relaxed, at 0 K", "program": "dft", "known_error": "In our tests of r²SCAN on nine mostly stiff crystals without moments, the gap's dE/d ln V was on average 1.0 eV from the measured one and its dE/dP 7 meV per GPa, though a soft crystal's error per GPa can be many times that."}, "notes": ["Its molecules, chains or layers are only weakly bound to one another, so the modulus, and any slope per GPa, is rough.", "The remaining notes are on the crystal's structure and ground state.", "The gap in r²SCAN+rVV10 is typically 20 to 30% too narrow, by our tests."], "caution": "Some of these results are doubtful; see the notes after them.", "structure": {"cell": {"a": 7.528, "b": 7.725, "c": 9.6, "alpha": 82.01, "beta": 83.66, "gamma": 70.46}, "sites": [["Cd", "2i", 0.2162, 0.365, 0.1067], ["C", "2i", -0.0067, 0.7662, 0.4578], ["C", "2i", 0.0818, 0.9493, 0.0451], ["C", "2i", 0.1079, 0.6949, 0.6669], ["C", "2i", 0.1239, 0.7436, 0.0661], ["C", "2i", 0.1408, 0.2655, 0.4437], ["C", "2i", 0.3311, 0.7552, 0.4676], ["C", "2i", 0.4729, 0.5693, 0.4351], ["O", "2i", 0.013, 0.6713, 0.0265], ["O", "2i", 0.2705, 0.6437, 0.1273], ["O", "2i", 0.3291, 0.0734, 0.7533], ["O", "2i", 0.3694, 0.3584, 0.8921], ["O", "2i", 0.3995, 0.0353, 0.1541], ["O", "2i", 0.4686, 0.7757, 0.7907], ["N", "2i", 0.0674, 0.3106, 0.3135], ["N", "2i", 0.1496, 0.741, 0.5296], ["N", "2i", 0.4647, 0.9389, 0.796], ["H", "2i", 0.0092, 0.1954, 0.6542], ["H", "2i", 0.0547, 0.9979, 0.1498], ["H", "2i", 0.2062, 0.6669, 0.7474], ["H", "2i", 0.2105, 0.9772, 0.0015], ["H", "2i", 0.2833, 0.258, 0.4576], ["H", "2i", 0.3033, 0.85, 0.371], ["H", "2i", 0.3842, 0.8175, 0.5422], ["H", "2i", 0.3567, 0.2614, 0.8424], ["H", "2i", 0.4169, 0.5127, 0.3582], ["H", "2i", 0.4021, 0.402, 0.6178], ["H", "2i", 0.5057, 0.341, 0.8872]], "relaxed_in": "r²SCAN+rVV10", "starting_structure": "a measured one from the Crystallography Open Database"}, "values": {"gap_slope_with_pressure_meV_per_GPa": -36.8, "gap_slope_with_log_volume_eV": 0.73, "least_direct_gap_slope_with_log_volume_eV": 0.84, "hydrostatic_bulk_modulus_GPa": 19.8}, "ground_state": {"method": "r²SCAN+rVV10", "program": "dft", "energy_above_hull_meV_per_atom": 285, "band_gap_eV": 3.7, "magnetic_order": "none"}, "notes_on_the_results": {"notes": ["With 2% less and more volume (steps of 0.02 in ln V), and the shape and atoms relaxed, the pressure changes by +0.43 and −0.36 GPa, which is a bulk modulus of 19.8 GPa. Each 1% of volume changes a by 0.20%, b by 0.41% and c by 0.58%, and the angles too.", "The r²SCAN+rVV10 gap changes by −11 meV when squeezed and by +18 meV when stretched, so dE/d ln V is 0.73 eV and dE/dP is −36.8 meV per GPa. The two sides differ, so that slope is rough.", "The least direct gap changes by −14 meV when squeezed and by +19 meV when stretched, so its dE/d ln V is 0.84 eV and its dE/dP is −42.7 meV per GPa.", "A slope of under 1 eV in the volume is within the method's error, so even its sign is unsure.", "The remaining notes are on the crystal's structure and ground state.", "Its volume ends 6% smaller than in the measured structure from which it began. The calculation leaves out thermal and zero-point expansion."]}, "run_times": {"this_property": ["r²SCAN+rVV10 relaxation in a fixed cell, 11 runs (56 atoms, 80 k-points): from 30 s (1 step) to 3.2 min (10 steps) on 16 vCPUs (Intel Xeon), summing to 22 min.", "r²SCAN+rVV10 single point with band energies, 3 runs (56 atoms, bands at 53 k-points): from 26 s to 34 s (both of those: 3×3×3 k-mesh) on 16 vCPUs (Intel Xeon), summing to 92 s.", "Together these used 6.3 vCPU-hours."]}}